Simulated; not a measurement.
{"formula": "VMn2Pd6", "space_group": "Fmmm", "property": "magnetic ground state among collinear orders", "method": {"name": "r²SCAN", "program": "dft", "known_error": "On metals of V to Ni other than oxides and halides in our tests, it told rightly whether a magnet has a net moment or is an antiferromagnet in 82 of 96, made strong magnets' net moments 14% too large on average, and gave moments to 13 of 22 that have no magnetic order. Its competing phases and elements may have used any of our builds. Put on one zero, their energies agreed within 0.13 meV per atom in nine of ten, but about one magnetic run in fifty ended in another state."}, "notes": ["The moments are spins alone, and a site's is that within a sphere whose radius is about 0.4 of its atom's shortest bond.", "A label such as Pd1 counts that element's sites, in the structure's order.", "Plain r²SCAN's moments in the antiferromagnetic metals that we tested were about right where the measured ones are large, but 1 to 2 μB too high where those are about 2 μB or less. Plain r²SCAN also gives moments, small or large, to many metals that have no magnetic order."], "caution": "Some of these results are doubtful; see the notes after them.", "structure": {"cell": {"a": 3.951, "b": 11.331, "c": 11.819}, "sites": [["V", "4a", 0, 0, 0], ["Mn", "8i", 0, 0, 0.3334], ["Pd", "8h", 0, 0.3404, 0], ["Pd", "16m", 0, 0.1605, 0.1655]], "relaxed_in": "r²SCAN", "starting_structure": "a calculated one from the Alexandria database"}, "values": {"magnetic_order": "antiferromagnetic", "kind_of_order_is_decided_in_this_method": true, "net_moment_μB_per_formula_unit": 0.0, "site_moments_μB": {"V": [1.85, -1.85], "Mn": [3.99, -3.99], "Pd1": [0.08, -0.08], "Pd2": [0.05, -0.05]}, "list_of_orders": [{"order": "the ground state's order (spins opposed in all of the Mn–Mn pairs at 2.83 Å, all of the Mn–V pairs at 2.87 Å, none of the Mn–Mn pairs at 5.84 Å and all at 5.86 Å)", "energy_meV_per_magnetic_atom": -205}, {"order": "spins opposed in all of the Mn–Mn pairs at 2.83 Å, all of the Mn–V pairs at 2.87 Å, all of the Mn–Mn pairs at 5.84 Å and none at 5.86 Å", "energy_meV_per_magnetic_atom": -191}, {"order": "spins opposed in all of the Mn–Mn pairs at 2.83 Å, half of the Mn–V pairs at 2.87 Å, all of the Mn–Mn pairs at 5.84 Å and none at 5.86 Å", "energy_meV_per_magnetic_atom": -159}, {"order": "Mn opposed to V (spins opposed in none of the Mn–Mn pairs at 2.83 Å, all of the Mn–V pairs at 2.87 Å, none of the Mn–Mn pairs at 5.84 Å and none at 5.86 Å)", "energy_meV_per_magnetic_atom": -143}, {"order": "parallel spins", "energy_meV_per_magnetic_atom": 0}]}, "ground_state": {"method": "r²SCAN", "program": "dft", "energy_above_hull_meV_per_atom": 27}, "notes_on_the_results": {"notes": ["By their coarse meshes of k-points, the list's energies can be several meV off.", "The crystal's relaxation moved far from the starting structure.", "Spins are opposed in all of the Mn–V pairs at 2.79 Å and in all of the Mn–Mn pairs at 2.79 Å. The spins form alternating (100) layers, 2.0 Å apart.", "This is the lowest state found from 17 collinear starts. The list's distances and energies, per V or Mn atom, are from rougher runs with fewer k-points, on the structure relaxed from parallel spins. With the two compared states relaxed and with the full k-points, this state lies 228 meV per V or Mn atom below parallel spins. The list leaves out further states, from −143 up."]}}